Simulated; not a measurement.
{"formula": "Na", "space_group": "Im-3m", "property": "relaxed structure and ground state", "method": {"name": "vdW-DF2", "program": "VASP 6.6.1", "in_general": "The crystal is relaxed with density functional theory in VASP, a plane-wave PAW code, using vdW-DF2, a nonlocal van der Waals functional, with spin. DFT starts from a learned potential's guess (PET-MAD or PET-OMat) where that lies near the starting structure, and from the starting structure too where the guess goes far. A few collinear magnetic orders are tried wherever a moment survives, and the relaxation keeps the starting symmetry unless such an order lowers it. All this is at 0 K, for perfectly ordered crystals, without zero-point energy, spin–orbit coupling or a Hubbard U. VASP gives the energies, forces and stresses, and our own optimiser moves the atoms and the cell, with the stress corrected for the finite cutoff."}, "values": {"volume_Å3_per_atom": 35.47, "density_g_per_cm3": 1.08, "formation_energy_eV_per_atom": 0.0, "band_gap_eV": 0.0, "magnetic_order": "none"}, "structure": {"cell": {"a": 4.14}, "sites": [["Na", "2a", 0, 0, 0]], "relaxed_in": "vdW-DF2", "starting_structure": "a measured one from the Crystallography Open Database", "before_relaxation": {"space_group": "Im-3m", "cell": {"a": 4.235}, "sites": [["Na", "2a", 0, 0, 0]]}}, "measured": ["Measured at 78 K: a = 4.235 Å (Barrett, Acta Crystallographica, 1956; COD 9011002). The relaxed volume is 6.6% smaller."], "notes_on_the_results": {"notes": ["Relaxed Na: space group Im-3m, 1 atom in the primitive cell, 35.47 Å³ per atom, 1.08 g/cm³", "Neighbours: Na has 14 Na (8 at 3.59 and 6 at 4.14 Å).", "Formation energy: 0.000 eV per atom, from bcc Na (space group Im-3m).", "Magnetism: no moments survive from a start with parallel spins. The first, coarse run had moments, which died in the relaxation.", "Band gap (vdW-DF2): none, so it is a metal. The density of states at the Fermi level, averaged over about 0.1 eV, is 0.45 per eV per atom."]}, "run_times": {"this_calculation": ["VASP, vdW-DF2 single point (1 atom, 5×5×5 k-mesh, spin-polarised, light settings): 8 s on 16 vCPUs (AMD EPYC).", "The learned potential PET-OMat, finite-difference Hessian to precondition DFT's relaxation, 3 runs (1 atom): 8 to 10 s each on 4 vCPUs (Intel Xeon), summing to 27 s.", "VASP, vdW-DF2 relaxation, 3 runs (1 atom): from 22 s (15×15×15 k-mesh, 3 steps) to 49 s (11×11×11 k-mesh, spin-polarised, 5 steps) on 16 vCPUs, summing to 1.9 min.", "VASP, vdW-DF2 single point with band energies (1 atom, 11×11×11 k-mesh, bands at 132 k-points): 20 s on 16 vCPUs (Intel Xeon).", "Together these used 40 vCPU-minutes."]}}